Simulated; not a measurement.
{"formula": "BaCaO2", "space_group": "Pnma", "property": "point defect", "of": {"defect": "F on O's site", "site": ["O", "4c", 0.1561, 0.25, 0.752]}, "method": {"name": "r²SCAN supercell at one k-point, searched from several starting structures in PBEsol, relaxed in VASP, given its energies by single points in our DFT code, corrected for its size, and set against HSE06's band edges", "program": "VASP 6.6.1 for the supercells' structures, with our DFT code for their energies, our DFT code for the band edges and the permittivity, and pydefect 0.10.1 for the correction", "known_error": "Twenty donors' levels were 0.15 eV from measured ones on average, but the seven deeper than 0.1 eV were 0.4 off and the worst 1.4; formation energies were 0.5 eV off for Schottky and Frenkel pairs, nearly all in halides, and a like calculation of neutral oxygen vacancies was 0.8 eV off. All those tests but the oxygen vacancies' had VASP's energies for the supercells, and not our DFT code's. The cells weren't relaxed again in our DFT code, which would usually change the energies only slightly."}, "notes": ["Charges from +1 to −1 were calculated, in a supercell of 64 atoms whose images lie 9.7 Å apart. There, at one mean-value k-point, away from Γ, VASP relaxed eleven defect structures with PBEsol, and then, with r²SCAN, the best at each charge that the defect held. A relaxation stops, often at its first step in the second functional, once it is predicted to gain under 4 meV more in the first or 8 meV in the second, and that gain is counted. One that runs out of steps may have up to 50 meV left. The size correction (after Kumagai and Oba) uses a static permittivity of 15.0 to 18.8 by axis. Of two sites it is on the one that is lowest at a charge of +1, by 0.28 eV in PBEsol. Its other charges were started only there, and on another site its levels may differ.", "The remaining notes are on the crystal's structure and ground state.", "The gap in r²SCAN is typically 20 to 30% too narrow, by our tests."], "caution": "Some of these results are doubtful; see the notes after them.", "values": {"host_band_gap_eV": 4.27, "stable_charges": [1, 0], "further_charges_may_be_stable": true, "transition_levels": [{"charges": "+1/0", "above_valence_band_eV": null, "below_conduction_band_eV": null}], "formation_energy_with_fermi_level_at_valence_band_top_eV": {"+1": -3.1, "0": null}, "formation_energy_with_fermi_level_in_mid_gap_eV": -0.96, "growth_for_these_energies": {"favours_the_defect": "most", "chemical_potentials_from_elements_at_0_K_eV": {"F": -6.25, "O": -5.46}, "in_equilibrium_with": ["the phases into which the crystal would decompose, in its place", "solid BaO from the Materials Project", "solid BaF₂ from the Materials Project", "solid Ba₂O from our own calculations"]}}, "structure": {"cell": {"a": 6.256, "b": 3.713, "c": 12.127}, "sites": [["Ba", "4c", 0.0896, 0.25, 0.1421], ["Ca", "4c", 0.413, 0.25, 0.8926], ["O", "4c", 0.1561, 0.25, 0.752], ["O", "4c", 0.2158, 0.25, 0.4817]], "relaxed_in": "r²SCAN", "starting_structure": "a calculated one from the Materials Project"}, "ground_state": {"method": "r²SCAN", "program": "our DFT code", "energy_above_hull_meV_per_atom": 59, "magnetic_order": "none"}, "notes_on_the_results": {"notes": ["Aligned by the mean electrostatic potential, HSE06's valence-band top lies 0.72 eV below r²SCAN's, and its conduction-band bottom 0.33 eV above r²SCAN's, whose gap is 3.22 eV with the supercell's settings. Unless it is said below, a deep level stays put while those edges move, so its depth changes by that edge's shift.", "The formation energies and levels are from single points in our DFT code with r²SCAN, at the same k-point, on the structures that VASP relaxed: the perfect cell's and the defect's at a charge of +1. The elements' energies are our DFT code's too, as the chemical potentials are. The structures, the spins, the orbitals that decide which states count, the trapped electron's binding and the band masses are VASP's. So are r²SCAN's own gap and band edges above.", "The level (+1/0) isn't settled: at a charge of 0, the search for a trapped electron found only one that has at most a quarter of its orbital on any one atom, and whose depth this method can't give. It isn't known whether the defect can turn negative.", "At a charge of +1, it has 2 Ca at 2.39 to 2.43 Å and 4 Ba at 2.84 to 2.87 Å, where O had 2 Ca at 2.33 Å and 4 Ba at 2.73 to 2.78 Å.", "These energies put the crystal 59 meV per atom above its competing phases of other formulas, so it is taken as level with them, which narrows the chemical potentials' range or fixes them.", "At a charge of −1 the extra electrons spread widely from each of the search's usual starting structures that settled in PBEsol, whose conduction band lies too low. So four distorted starting structures were relaxed again at a k-point where that band lies 0.46 eV higher. None gave a settled structure with those electrons localised in the gap. A DX centre isn't ruled out.", "These further numbers aren't settled. At a charge of 0 the search for a trapped electron found one that is bound by 0.20 eV, but only 24% of it lies on its leading atom. The distortion that traps the electron costs 0.75 eV, so that its light would peak at 3.31 eV.", "These numbers aren't settled, and are only for information. With the Fermi level at the valence-band top, the formation energy came out at 1.14 eV or less at a charge of 0. A bound isn't a run's energy, but that of the next charge with a weakly bound carrier added.", "F₂ and O₂ are taken as no richer than at 1000 K and 1 bar, and all else is at 0 K. With the Fermi level less than 3.10 eV above the valence-band top its energy is below zero, so it would form until it had pushed the Fermi level back. No growth is in equilibrium with so unstable a crystal. Its own atoms' chemical potentials are on average 0.06 eV higher than those that are used, and one element's may be many times that, which would shift the formation energies, but not the levels.", "Only the nearest neighbours are listed, so longer bonds may be left out. HSE06 often makes so wide a gap too narrow, by a few tenths of an eV or, in the widest, by over 2 eV, so levels may lie further from one edge or both than is given, and one just inside the true gap may be missed. The edges' error also passes into the formation energies of charged states, and of those with a shallow or localised carrier."]}, "run_times": {"this_property": ["Our DFT code, r²SCAN single point (16 atoms, 30 k-points): 11 s on 4 vCPUs (AMD EPYC).", "Our DFT code, HSE06 single point with band energies (16 atoms, 30 k-points, bands at 1 k-point): 40 s on 16 vCPUs (AMD EPYC).", "Our DFT code, r²SCAN single point with band energies (16 atoms, 64 k-points, bands at 4 k-points): 14 s on 4 vCPUs (AMD EPYC).", "Our DFT code, r²SCAN DFPT Γ-point phonons, permittivity and Born charges with their ground state (16 atoms, 30 k-points, further k-points of its own for the field's response): 34 s on 16 vCPUs (AMD EPYC).", "pydefect, finite-size charge corrections, 13 runs: 2 to 4 s each on 4 vCPUs (AMD EPYC), summing to 33 s.", "Our DFT code, r²SCAN single point, 2 runs (64 atoms, 1 k-point): 17 s and 38 s (charged cell) on 4 vCPUs (Intel Xeon).", "Its runs, timed or not, include those on the perfect crystal, and any on an element, but not those behind its hull of competing phases."]}}